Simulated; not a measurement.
{"formula": "Ba2Zr7O16", "space_group": "R-3", "property": "point defect", "of": {"defect": "N on O's site", "site": ["O", "18f", 0.0132, 0.2889, 0.1374]}, "method": {"name": "r²SCAN supercell at one k-point, searched from several starting structures in PBEsol, relaxed in VASP, given its energies by single points in our DFT code, corrected for its size, and set against HSE06's band edges", "program": "VASP 6.6.1 for the supercells' structures, with our DFT code for their energies, our DFT code for the band edges and the permittivity, and pydefect 0.10.1 for the correction", "known_error": "Twenty-four acceptors' levels were 0.26 eV from measured ones on average, and mostly too deep; formation energies were 0.5 eV off for Schottky and Frenkel pairs, nearly all in halides, and a like calculation of neutral oxygen vacancies was 0.8 eV off. All those tests but the oxygen vacancies' had VASP's energies for the supercells, and not our DFT code's. The cells weren't relaxed again in our DFT code, which would usually change the energies only slightly. A capture's relaxation and emission peak are more sensitive to that."}, "notes": ["No charge more positive than +3 was calculated, though it may reach one, so a level may be missing, and the formation energy too high. Each charge's spin was chosen at a k-point that splits degenerate levels, and in PBEsol unless another came close there, so a higher one may be the true one. Only the nearest neighbours are listed, so longer bonds may be left out. HSE06 often makes so wide a gap too narrow, by a few tenths of an eV or, in the widest, by over 2 eV, so levels may lie further from one edge or both than is given, and one just inside the true gap may be missed. The edges' error also passes into the formation energies of charged states, and of those with a shallow or localised carrier.", "The remaining notes are on the crystal's structure and ground state.", "The gap in r²SCAN is typically 20 to 30% too narrow, by our tests."], "caution": "Some of these results are doubtful; see the notes after them.", "structure": {"cell": {"a": 6.479, "c": 27.197}, "sites": [["Ba", "6c", 0, 0, 0.3337], ["Zr", "3a", 0, 0, 0], ["Zr", "18f", 0.0021, 0.3689, 0.8837], ["O", "6c", 0, 0, 0.2342], ["O", "6c", 0, 0, 0.4315], ["O", "18f", 0.0054, 0.2693, 0.9551], ["O", "18f", 0.0132, 0.2889, 0.1374]], "relaxed_in": "r²SCAN", "starting_structure": "a calculated one from the Materials Project"}, "values": {"host_band_gap_eV": 5.42, "stable_charges": null, "transition_levels": [{"charges": "+3/+2", "above_valence_band_eV": null, "below_conduction_band_eV": null}, {"charges": "+2/-1", "above_valence_band_eV": null, "below_conduction_band_eV": null}], "formation_energy_with_fermi_level_at_valence_band_top_eV": {"+3": null, "+2": null, "+1": null, "0": 2.28, "-1": 4.08}, "formation_energy_with_fermi_level_in_mid_gap_eV": 1.37, "growth_for_these_energies": {"favours_the_defect": "most", "chemical_potentials_from_elements_at_0_K_eV": {"N": -1.03, "O": -4.16}, "in_equilibrium_with": ["the phases into which the crystal would decompose, in its place", "N₂ gas at 1000 K and 1 bar", "solid ZrO₂ from the Materials Project", "solid Zr₂ON₂ from the Materials Project"]}, "unpaired_electrons": {"+3": null, "+2": null, "-1": 0}, "capture_of_a_carrier": {"charge_before": 0, "captures": "electron", "zero_phonon_line_eV": 3.63, "relaxation_energy_eV": 1.27, "mean_phonon_energy_meV": 55, "huang_rhys_factor": null, "classical_barrier_to_nonradiative_capture_eV": null, "emission_peak_if_radiative_eV": 2.36, "emission_width_at_300_K_eV": 0.7}}, "ground_state": {"method": "r²SCAN", "program": "our DFT code", "energy_above_hull_meV_per_atom": 34, "magnetic_order": "none"}, "notes_on_the_results": {"notes": ["Charges from +3 to −1 were calculated, in a supercell of 75 atoms whose images lie 9.8 Å apart. There, at one mean-value k-point, away from Γ, VASP relaxed 20 defect structures with PBEsol, and then, with r²SCAN, the best at each charge that the defect held. A relaxation stops, often at its first step in the second functional, once it is predicted to gain under 4 meV more in the first or 8 meV in the second, and that gain is counted. One that runs out of steps may have up to 50 meV left. The size correction (after Kumagai and Oba) uses a static permittivity of 21 to 24 by axis. Of three sites it is on the one that is lowest at a charge of −1, by 0.23 and 0.60 eV in PBEsol. Its other charges were started only there, and on another site its levels may differ. Of the four sites that O has, only three were calculated.", "Aligned by the mean electrostatic potential, HSE06's valence-band top lies 0.71 eV below r²SCAN's, and its conduction-band bottom 0.41 eV above r²SCAN's, whose gap is 4.30 eV with the supercell's settings. Unless it is said below, a deep level stays put while those edges move, so its depth changes by that edge's shift.", "The formation energies and levels are from single points in our DFT code with r²SCAN, at the same k-point, on the structures that VASP relaxed: the perfect cell's and the defect's at charges of +3, +2, +1, 0 and −1. The elements' energies are our DFT code's too, as the chemical potentials are. The structures, the spins, the orbitals that decide which states count and the relaxation that follows a capture are VASP's. So are r²SCAN's own gap and band edges above, and the energy by which the perfect crystal traps a carrier, which therefore compares only roughly with the energies here.", "At a charge of −1, it has 4 Zr at 2.13 to 2.25 Å and 3 O at 2.57 to 2.66 Å, where O had 4 Zr at 2.17 to 2.34 Å and 3 O at 2.52 to 2.62 Å. At a charge of +2, with one unpaired electron and 59% of the atoms' spin on one N, it has 3 O at 1.37 to 2.76 Å and 2 Zr at 2.17 to 2.27 Å, where O had 4 Zr at 2.17 to 2.34 Å and 3 O at 2.52 to 2.62 Å (of which 2 Zr are now 2.52 to 3.08 Å away), and lies 0.4 Å off the site, and one O atom has moved 1.4 Å towards the defect's site. At a charge of +3, with two unpaired electrons and 82% of the atoms' spin on one N and one O, it has 3 O at 1.28 to 2.60 Å and 2 Zr at 2.35 to 2.39 Å, where O had 4 Zr at 2.17 to 2.34 Å and 3 O at 2.52 to 2.62 Å (of which 2 Zr are now 2.50 to 2.93 Å away), and one O atom has moved 1.3 Å towards the defect's site.", "At a charge of +1 it or the atoms near it can rearrange, but the best such structure that was found didn't come out stable: it has 3 O at 1.50 to 2.66 Å and 4 Zr at 2.25 to 2.35 Å, where O had 4 Zr at 2.17 to 2.34 Å and 3 O at 2.52 to 2.62 Å, and one O atom has moved 1.0 Å towards the defect's site.", "These energies put the crystal 34 meV per atom above its competing phases of other formulas, so it is taken as level with them, which narrows the chemical potentials' range or fixes them.", "At a charge of 0 the defect can capture an electron from the conduction-band bottom, which frees 3.63 eV. The atoms then move, by 2.8 amu^½ Å in mass-weighted distance, and give 1.27 eV to phonons, so the emission peaks at 2.36 eV. Of that relaxation, 0.33 eV is the correction for the cell's size, mostly for the ions' polarisation beyond it. The motion and its forces are only those within the cell. By the forces that set off that motion, the phonons' mean energy is 55 meV. That makes the band 0.62 eV wide at half its height in the cold, and 0.70 eV at 300 K. The classical barrier to capture and the Huang–Rhys factor are too sensitive to the small forces that were left on the initial structure to be given. Any error in HSE06's gap passes into these energies. This capture is at the level (0/−1), 1.80 eV above the valence-band top and 3.63 eV below the conduction-band bottom. That isn't among the levels above, since the state at a charge of 0 didn't come out stable. In that state, with one unpaired electron and 66% of the atoms' spin on one N, it has 4 Zr at 2.23 to 2.31 Å and 3 O at 2.42 to 2.64 Å, where O had 4 Zr at 2.17 to 2.34 Å and 3 O at 2.52 to 2.62 Å. Stiff modes rule the phonons' mean energy, so a Huang–Rhys factor made from it would be a lower bound. The electron is taken from its band's edge, though by this method it first traps itself in this crystal, by perhaps 0.23 eV, which would lower the zero-phonon line by as much. In our tests in GaN, this method's emission peaks were 0.15 to 0.9 eV too low.", "N₂ and O₂ are taken as no richer than at 1000 K and 1 bar, and all else is at 0 K. With the Fermi level near enough to the valence-band top, or less than 1.35 eV below the conduction-band bottom, its energy is below zero, so it would form until it had pushed the Fermi level back.", "With two or more holes, this defect may have a lower structure than the search found, since the atoms around it can then bond or move in more ways than were tried. So the values that this is likeliest to change aren't given, and the others are for the structures that were found."]}, "run_times": {"this_property": ["Our DFT code, r²SCAN single point (25 atoms, 32 k-points): 13 s on 4 vCPUs (Intel Xeon Platinum 8259CL).", "Our DFT code, HSE06 single point with band energies (25 atoms, 25 k-points, bands at 4 k-points): 82 s on 16 vCPUs (AMD EPYC).", "Our DFT code, r²SCAN single point with band energies (25 atoms, 81 k-points, bands at 4 k-points): 16 s on 4 vCPUs (AMD EPYC).", "Our DFT code, r²SCAN DFPT Γ-point phonons, permittivity and Born charges with their ground state (25 atoms, 32 k-points, further k-points of its own for the field's response): 55 s on 16 vCPUs (Intel Xeon).", "pydefect, finite-size charge corrections, 23 runs: 1 to 3 s each on 4 vCPUs (AMD EPYC), summing to 53 s.", "Our DFT code, r²SCAN single point, 6 runs (75 atoms, 1 k-point): from 22 s (charged cell) to 62 s (spin-polarised, charged cell) on 4 vCPUs (Intel Xeon), summing to 4.2 min.", "Its runs, timed or not, include those on the perfect crystal, and any on an element, but not those behind its hull of competing phases."]}}